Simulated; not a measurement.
{"formula": "Fe3VSe4", "space_group": "P-4", "property": "band gap", "method": {"name": "HSE06, without phonons or spin–orbit coupling", "program": "dft", "known_error": "In our tests on 44 magnetic insulators of 3d metals, HSE06 missed the measured gap, mostly an edge of absorption, by 0.7 eV on average, and was usually too wide."}, "notes": ["Whether the gap is direct is judged in the zone of the magnetic cell, which is twice as large as the crystal's primitive cell and folds its bands.", "HSE06 can open a false gap in a magnetic chalcogenide, pnictide or intermetallic compound of V, Cr, Fe, Co or Ni that is really a metal, or make a real gap far too wide: in one of our tests three times the measured one.", "The remaining notes are on the crystal's structure and ground state.", "r²SCAN's large moments can open a gap in a chalcogenide or pnictide of Fe, Co or Ni that is really a metal, as FeSe is, though a real gap may also be over twice as wide.", "r²SCAN can choose the wrong magnetic order, or give one to a crystal that really has none.", "r²SCAN puts the magnetic metals Cr, Fe and Co too low in energy beside many of their compounds, so this crystal's energy above the hull may be too high."], "caution": "The crystal's structure or ground state is in some doubt; see the notes after the results.", "values": {"band_gap_eV": 1.62, "gap_type": "indirect", "least_direct_gap_eV": 1.68}, "structure": {"cell": {"a": 5.622, "c": 5.529}, "sites": [["Fe", "1a", 0, 0, 0], ["Fe", "2g", 0, 0.5, 0.4799], ["V", "1b", 0, 0, 0.5], ["Se", "4h", 0.2412, 0.2599, 0.7491]], "relaxed_in": "r²SCAN", "starting_structure": "a calculated one from the Alexandria database"}, "ground_state": {"method": "r²SCAN", "program": "dft", "energy_above_hull_meV_per_atom": 70, "band_gap_eV": 0.71, "magnetic_order": "antiferromagnetic"}, "notes_on_the_results": {"notes": ["The remaining notes are on the crystal's structure and ground state.", "The crystal's relaxation began in space group P-43m with 8 atoms in the primitive cell, and didn't keep that symmetry.", "Against the structure on which the magnetic orders were first compared, the lowest one's relaxation strains the crystal by up to 1.7% and shifts atoms by up to 0.11 Å."]}, "run_times": {"this_property": ["HSE06 single point with band energies (16 atoms, 18 k-points, bands at 5 k-points, spin-polarised): 80 s on 16 vCPUs (AMD EPYC)."]}}